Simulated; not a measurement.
{"formula": "LuYO2(O2)", "space_group": "Cm", "property": "refractive index and optical absorption", "method": {"name": "r²SCAN by independent particles, moved to HSE06's gap, without excitons, local fields, phonons or spin–orbit coupling", "program": "dft", "known_error": "In our tests on 54 crystals with direct gaps over 1.2 eV, it missed the refractive index measured below the gap by 3% on average, while Abbe numbers were about a quarter too high, and absorption near the edge was often only half the measured."}, "notes": ["Local fields, which are strong in a molecule or a molecular ion, would lower the index most along its bonds, and can halve the birefringence.", "r²SCAN puts lutetium's filled 4f level too high, so it may form the valence top here or mix into it, where a real crystal's doesn't.", "Coordinates of k are in the reciprocal axes of the conventional cell.", "The remaining notes are on the crystal's structure and ground state.", "The gap in r²SCAN is typically 20 to 30% too narrow, by our tests."], "values": {"refractive_index_at_long_wavelengths": 1.91, "electronic_permittivity": 3.66, "refractive_index_at_589_nm": 1.94, "refractive_index_at_589_nm_by_polarisation": {"along b": 1.89, "at 32° from c": 1.89, "at 26° from a": 2.04}, "birefringence_at_long_wavelengths": 0.141, "birefringence_at_589_nm": 0.15, "abbe_number": 52, "onset_of_direct_absorption_at_1_per_μm_eV": 5.99, "onset_above_band_gap_eV": 0.14, "onset_of_direct_absorption_at_10_per_μm_eV": 6.36, "direct_absorption_at_589_nm_per_μm": 0, "efficiency_of_an_ideal_solar_cell_0.5_μm_thick_by_direct_absorption_percent": 0.0}, "structure": {"cell": {"a": 6.77, "b": 3.65, "c": 6.103, "beta": 96.04}, "sites": [["Lu", "2a", 0, 0, 0], ["Y", "2a", 0.3635, 0, 0.457], ["O", "2a", 0.0346, 0, 0.3693], ["O", "2a", 0.327, 0, 0.0773], ["O", "2a", 0.5872, 0, 0.7842], ["O", "2a", 0.7745, 0, 0.6817]], "relaxed_in": "r²SCAN", "starting_structure": "a calculated one from the Alexandria database"}, "ground_state": {"method": "r²SCAN", "program": "dft", "energy_above_hull_meV_per_atom": 17, "magnetic_order": "none"}, "notes_on_the_results": {"notes": ["Every transition is moved up by 1.56 eV, which makes the least direct gap 5.94 eV, as in HSE06. The band gap in HSE06 is 5.85 eV, and without phonons nothing is absorbed between the two.", "The transition across r²SCAN's least direct gap, at a point near k = (0.96, 0, 0.09), is weak: its Kane energy 2|p|²/m is 0.11 eV, as a mean over polarisations. No transition at that point up to 3.0 eV higher has a mean Kane energy of 1 eV.", "Some polarisation reaches 1 per μm at 5.94 eV, and at 6.18 eV all of them do, a spread of 0.24 eV. The first polarisation lies nearly perpendicular to the ab plane and the last perpendicular to the bc plane, 79° apart.", "Up to 13 eV, the mean ε₂, smoothed, has peaks of 2.5 at 7.4 eV, 4.8 at 9.9 eV and 7.9 at 12.5 eV.", "The onsets share the error of HSE06's gap. In our tests on crystals other than halides to which it gave 4 to 6 eV, HSE06 missed 14 measured band gaps by 0.4 eV on average, nearly always too narrow, and 28 edges of absorption by as much, either way."]}, "run_times": {"this_property": ["HSE06 single point with band energies (6 atoms, 75 k-points, bands at 11 k-points): 13 s on 16 vCPUs (Intel Xeon).", "r²SCAN single point with independent-particle optics, 2 runs (6 atoms, 240 k-points): 17 s (1 k-point for the optics, 21 empty bands) and 1.7 min (28 empty bands) on 4 vCPUs (AMD EPYC).", "Together these used 11 vCPU-minutes."]}}